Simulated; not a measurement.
{"formula": "La2FeAgN", "space_group": "P4/mmm", "property": "magnetic moments under pressure", "method": {"name": "r²SCAN, from cells of slightly less and more volume with the shape and atoms relaxed, at 0 K", "program": "dft", "known_error": "In our tests of r²SCAN on three strongly magnetic metals, the net moment's fall with pressure was within 12% of the measured one in two of them, but three times too small in YFe₂, and in 29 crystals whose d ln m/d ln V was 1 or more, another meta-GGA found no magnetic order in half, and typically differed by a factor of two in the rest."}, "notes": ["The remaining notes are on the crystal's structure and ground state.", "r²SCAN can give a metal moments that are too large, or that the real one lacks, and can choose the wrong order.", "r²SCAN puts the magnetic metals Cr, Fe and Co too low in energy beside many of their compounds, so this crystal's energy above the hull may be too high."], "structure": {"cell": {"a": 5.343, "c": 3.691}, "sites": [["La", "2e", 0, 0.5, 0.5], ["Fe", "1a", 0, 0, 0], ["Ag", "1c", 0.5, 0.5, 0], ["N", "1b", 0, 0, 0.5]], "relaxed_in": "r²SCAN", "starting_structure": "a calculated one from the Alexandria database"}, "values": {"log_moment_slope_with_log_volume": 0.87, "hydrostatic_bulk_modulus_GPa": 85.3}, "ground_state": {"method": "r²SCAN", "program": "dft", "energy_above_hull_meV_per_atom": 71, "magnetic_order": "antiferromagnetic"}, "notes_on_the_results": {"notes": ["With 2% less and more volume (steps of 0.02 in ln V), and the shape and atoms relaxed, in the same magnetic order, the pressure changes by +1.78 and −1.63 GPa, which is a bulk modulus of 85.3 GPa. Each 1% of volume changes a by 0.39% and c by 0.23%.", "The integral of the spin density's size, which is 0.63 μB per atom, changes by −1.76% when squeezed and by +1.74% when stretched, so d ln m/d ln V is 0.87."]}, "run_times": {"this_property": ["r²SCAN relaxation in a fixed cell, 5 runs (10 atoms, 567 k-points, spin-polarised, 1 step): 11 to 17 s each on 16 vCPUs (AMD EPYC), summing to 71 s."]}}